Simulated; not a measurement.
{"formula": "Ga2ZrI6", "space_group": "R-3", "property": "phonon spectrum", "method": {"name": "harmonic phonons by finite displacements in r²SCAN+rVV10", "program": "The DFT code for the forces and phonopy 4.13 for the interpolation, with our own scripts for the force constants and sums", "known_error": "In our tests of r²SCAN on insulators without moments, the highest optical frequency at Γ, without any longitudinal shift, was typically 1.3% from the measured one (91 crystals) and the entropy at 298 K 1.2% (62), with nine in ten within about 6 and 4%, but one soft polar mode was 30% too low."}, "notes": ["The force constants are from frozen waves at 4 distinct wavevectors, on a superlattice that is at least 15 Å across.", "The LO–TO splitting is from Born charges and ε∞ found by perturbation theory with r²SCAN.", "The optical frequencies at Γ are without the shift of the longitudinal modes.", "The sums over the modes are given whether or not the crystal survives to each temperature, and leave out anharmonicity and thermal expansion.", "An instability between the calculated wavevectors could be missed, as could a weak one to a uniform strain.", "The Debye temperature is that of a Debye spectrum with the same mean frequency, and can lie far from the usual one, which rests on the sound waves.", "The dispersion's lines are in the reciprocal axes of the conventional cell, and run from Γ up to the wave that doubles the primitive cell. A point with * is interpolated, which is least sure for the lowest branches, and can make a real mode imaginary. At ζ = 0 the longitudinal modes have their shift for that direction.", "Wavevectors q are in the reciprocal axes of the conventional cell.", "The values leave out spin–orbit coupling.", "The remaining notes are on the crystal's structure and ground state.", "The gap of a halide in r²SCAN+rVV10 is typically 25 to 35% too narrow, by our tests."], "values": {"has_imaginary_modes": false, "highest_frequency_cm-1": 203, "optical_frequencies_at_gamma_cm-1": [23, 56, 58, 58, 61, 68, 68, 74, 74, 75, 75, 75, 85, 86, 86, 87, 87, 102, 112, 112, 137, 173, 173, 173], "highest_longitudinal_frequency_at_gamma_cm-1": 203, "frequencies_at_zone_boundary_cm-1": {"q = (0, 0, 3/2)": [17, 21, 21, 35, 55, 55, 55, 64, 72, 72, 72, 72, 74, 77, 77, 81, 86, 86, 86, 86, 102, 112, 112, 135, 174, 174, 190], "q = (0, 1/2, 1)": [20, 26, 34, 46, 46, 48, 51, 54, 65, 67, 71, 72, 75, 77, 77, 83, 87, 90, 92, 93, 101, 112, 118, 136, 178, 179, 192], "q = (1/2, 0, 1/2)": [21, 23, 36, 38, 43, 46, 50, 56, 67, 68, 71, 73, 75, 77, 79, 83, 86, 90, 92, 94, 104, 112, 118, 136, 173, 175, 199]}, "dispersion_cm-1": {"(ζ, 0, 0)": {"ζ = 0": [0, 0, 0, 23, 56, 58, 58, 61, 68, 68, 74, 74, 75, 75, 85, 86, 86, 86, 87, 101, 102, 112, 112, 137, 173, 173, 203], "ζ = 3/4*": [22, 24, 28, 36, 45, 53, 58, 61, 65, 68, 70, 74, 75, 77, 80, 82, 86, 87, 90, 98, 99, 113, 116, 135, 173, 178, 191], "ζ = 3/2": [20, 26, 34, 46, 46, 48, 51, 54, 65, 67, 71, 72, 75, 77, 77, 83, 87, 90, 92, 93, 101, 112, 118, 136, 178, 179, 192]}, "(ζ, ζ, 0)": {"ζ = 0": [0, 0, 0, 23, 56, 58, 58, 61, 68, 68, 74, 74, 75, 75, 85, 86, 86, 86, 87, 101, 102, 112, 112, 137, 173, 173, 203], "ζ = 1/3*": [23, 31, 37, 39, 40, 42, 57, 57, 62, 66, 69, 75, 76, 79, 79, 83, 84, 88, 91, 93, 107, 112, 114, 136, 177, 185, 189], "ζ = 1/2": [20, 26, 34, 46, 46, 48, 51, 54, 65, 67, 71, 72, 75, 77, 77, 83, 87, 90, 92, 93, 101, 112, 118, 136, 178, 179, 192]}, "(0, 0, ζ)": {"ζ = 0": [0, 0, 0, 23, 56, 58, 58, 61, 68, 68, 74, 74, 75, 75, 75, 85, 86, 86, 87, 87, 103, 112, 112, 137, 173, 173, 188], "ζ = 3/4*": [14, 14, 19, 25, 56, 56, 56, 62, 69, 69, 74, 74, 74, 77, 77, 83, 84, 84, 88, 88, 102, 112, 112, 136, 173, 173, 189], "ζ = 3/2": [17, 21, 21, 35, 55, 55, 55, 64, 72, 72, 72, 72, 74, 77, 77, 81, 86, 86, 86, 86, 102, 112, 112, 135, 174, 174, 190]}}, "density_of_states": {"bin_width_cm-1": 20, "percent_of_modes": [2, 12, 15, 26, 20, 11, 4, 0, 6, 5, 0]}, "mean_frequency_cm-1": 85, "mean_frequency_by_element_cm-1": {"Ga": 77, "Zr": 149, "I": 76}, "debye_temperature_of_the_mean_frequency_K": 162, "widest_gap_cm-1": 35, "branch_groups": [{"branches": 23, "range_cm-1": [0, 120], "kinetic_energy_percent": {"I": 71, "Ga": 25}}, {"branches": 1, "range_cm-1": [135, 137], "kinetic_energy_percent": {"I": 99}}, {"branches": 3, "range_cm-1": [172, 203], "kinetic_energy_percent": {"Zr": 73, "I": 22}}], "zero_point_energy_meV_per_atom": 15.7, "vibrational_free_energy_meV_per_atom": {"50 K": 13, "100 K": 3, "200 K": -32, "298 K": -79, "600 K": -269, "1000 K": -581}, "vibrational_entropy_J_per_K_mol_atoms": {"50 K": 12.2, "100 K": 25.4, "200 K": 41.4, "298 K": 51.1, "600 K": 68.4, "1000 K": 81.1}, "isochoric_heat_capacity_J_per_K_mol_atoms": {"50 K": 15.9, "100 K": 21.7, "200 K": 24.0, "298 K": 24.5, "600 K": 24.8, "1000 K": 24.9}, "isochoric_specific_heat_at_298_K_J_per_g_K": 0.222, "mean_on_site_force_constant_N_per_m": {"Ga": 28, "Zr": 137, "I": 53}, "rms_displacement_along_one_axis_at_298_K_Å": {"Ga": 0.193, "Zr": 0.133, "I": 0.162}, "rms_displacement_along_one_axis_at_0_K_Å": {"Ga": 0.062, "Zr": 0.043, "I": 0.048}, "rms_displacement_by_axis_at_298_K_Å": {"Ga": {"c": 0.229, "perpendicular to c": 0.171}, "Zr": {"c": 0.142, "perpendicular to c": 0.129}, "I": {"c": 0.157, "perpendicular to c": 0.164}}}, "structure": {"cell": {"a": 7.708, "c": 19.737}, "sites": [["Ga", "6c", 0, 0, 0.3272], ["Zr", "3a", 0, 0, 0], ["I", "18f", -0.0179, 0.2943, 0.9157]], "relaxed_in": "r²SCAN+rVV10", "starting_structure": "a calculated one, made by putting other elements into a structure from the Materials Project or the Crystallography Open Database and relaxing it with the learned potential PET-OMat"}, "ground_state": {"method": "r²SCAN+rVV10", "program": "dft", "energy_above_hull_meV_per_atom": 12, "magnetic_order": "none"}, "notes_on_the_results": {"notes": ["The zone's boundary is listed only where a wave doubles the cell. The softest mode there has 83% of its kinetic energy on I and 17% on Ga, and moves the atoms mostly perpendicular to c."]}, "run_times": {"this_property": ["r²SCAN+rVV10 single point, 11 runs (9 atoms, 4×4×4 k-mesh): 29 to 64 s each on 4 vCPUs (Intel Xeon), summing to 10 min.", "r²SCAN+rVV10 single point, 35 runs (18 atoms, 32 k-points): 15 to 47 s each on 16 vCPUs, summing to 18 min.", "r²SCAN DFPT permittivity and Born charges with their ground state (9 atoms, 4×4×4 k-mesh, further k-points of its own for the field's response): 2.2 min on 16 vCPUs (Intel Xeon).", "phonopy, phonon spectrum and thermal properties from given force constants (9 atoms): 2 s on 4 vCPUs (AMD EPYC).", "phonopy, phonon density of states from given force constants (9 atoms): 2 s on 4 vCPUs (AMD EPYC).", "phonopy, phonon dispersion from given force constants (9 atoms): 2 s on 4 vCPUs (AMD EPYC).", "Together these used 6.0 vCPU-hours."]}}